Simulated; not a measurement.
{"formula": "Y3ScIn", "space_group": "Cmcm", "property": "a calculation that gave no result", "of": {"calculation": "the spins' linear response", "settings": {"transition": "Néel", "functional": "r2SCAN"}}, "method": {"name": "the spins' linear response, for the crystal as relaxed in r²SCAN", "program": "dft"}, "notes": ["The remaining notes are on the crystal's structure and ground state.", "r²SCAN can give a metal moments that are too large, or that the real one lacks, and can choose the wrong order."], "structure": {"cell": {"a": 4.845, "b": 24.248, "c": 4.858}, "sites": [["Y", "4c", 0, 0.055, 0.25], ["Y", "4c", 0, 0.2502, 0.25], ["Y", "4c", 0, 0.4415, 0.25], ["Sc", "4c", 0, 0.8471, 0.25], ["In", "4c", 0, 0.6539, 0.25]], "relaxed_in": "r²SCAN", "starting_structure": "a calculated one from the Alexandria database"}, "ground_state": {"method": "r²SCAN", "program": "dft", "energy_above_hull_meV_per_atom": 75, "magnetic_order": "antiferromagnetic"}, "notes_on_the_results": {"notes": ["The calculation in r²SCAN gave no ordering temperature. The response couldn't be completed, as happens where a moment dies on the finer mesh or the state is unstable, so there are no values."]}, "run_times": {"this_calculation": ["r²SCAN single point (20 atoms, 30 k-points, spin-polarised, light settings): 31 s on 4 vCPUs (AMD EPYC).", "r²SCAN single point with exchange couplings, stopped by an error (20 atoms, 162 k-points, spin-polarised): 40 min on 32 vCPUs (AMD EPYC).", "Together these used 21 vCPU-hours."]}}